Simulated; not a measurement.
{"material": "amorphous Si₀.₈Ca₀.₂O₁.₈ on 4H-SiC", "family": "amorphous insulators on GaN and silicon carbide", "design": {"channel": "4H-SiC", "host": "Si", "guest": "Ca", "share": 0.2, "nitrogen": 0}, "what": "one cell of amorphous Si₀.₈Ca₀.₂O₁.₈", "formula": "Ca8O72Si32", "method": "Quenched from the melt with the learned potential PET-MAD, which also gave the vibrations, and relaxed with its cell in r²SCAN (our DFT code). The gap with vibrations is from one snapshot, so its difference from the gap at rest is noisy. A gap is at Γ. It passes over one filled level for every 20 anions, and up to as many empty ones that are spread over fewer than ten atoms. The optical permittivity is from r²SCAN in VASP.", "check_against_measurements": {"summary": "Barriers for holes were compared with 18 photoemission values from three groups, mostly of simple oxides on GaN. A change of insulator within one group's values was 0.63 eV off, against 1.03 eV for predicting no change, but among the metal oxides alone it was hardly better than predicting no change. Barriers for electrons failed the same check (1.6 eV off, no better than no change), and oxynitrides, the interface's own dipole and the other properties are unchecked.", "properties": {"barrier for holes": {"bar": "missed, with an error in a change of 0.63 eV, where 0.5 was allowed and predicting no change gives 1.03", "least_change_taken_as_resolved": "0.65 eV"}}, "failed": {"barrier for electrons": "an error in a change of 1.63 eV, against a bar of 0.50 and 1.60 for predicting no change"}}, "known_limit": "Against 12 measured cases on GaN and SiC, ten of this method's conduction edges were within about 0.8 eV, as often high as low. MgO's was about 3 eV too low, and that of an oxide of Al and Ti 1.5 eV too high. So a change in the barrier for electrons between insulators was no better than predicting none.", "caveats": ["By our own rule, a cell is partly crystallised if its cations' strongest Bragg peak is over half a perfect crystal's. Glassy ones have 0.15 to 0.4 of it, and some lie between.", "The hybrid's gaps of these glasses can miss those of real films by about 2 eV either way. Silica's is 9.9 eV against a measured 8.9 (Afanas'ev and Stesmans, 2000), and MgO's barriers on GaN are 2.3 eV for holes and 0.1 for electrons, against a measured 1.2 and 2.8 (Supardan and colleagues, 2019)."], "quench_ps": 14.1, "partly_crystallised": false, "density_g_cm3": 2.249, "optical_permittivity_zz": 2.213, "gap_ev": {"r2scan": 4.746, "hse06": 5.788, "dielectric_dependent_pbe0": 8.521, "dielectric_dependent_pbe0_with_vibrations": 8.53}, "cations": {"Ca": {"anions_around": 5.75, "median_bond_angstrom": 2.4}, "Si": {"anions_around": 4.031, "median_bond_angstrom": 1.625}}, "largest_force_left_ev_angstrom": 0.045, "structure_from_learned_potential": {"lattice_angstrom": [[12.051, 0.0, 0.0], [0.0, 12.051, 0.0], [0.0, 0.0, 12.051]], "sites_fractional": [["Ca", 0.9938, 0.3368, 0.5868], ["O", 0.0153, 0.1185, 0.5455], ["Si", 0.112, 0.5911, 0.2701], ["O", 0.5843, 0.2766, 0.558], ["Si", 0.855, 0.3074, 0.3453], ["Si", 0.6006, 0.9782, 0.4229], ["Ca", 0.599, 0.682, 0.7044], ["O", 0.9404, 0.2602, 0.0083], ["O", 0.6883, 0.1472, 0.7008], ["O", 0.7541, 0.734, 0.6043], ["O", 0.5889, 0.3294, 0.3412], ["Si", 0.1045, 0.0279, 0.0749], ["Si", 0.7693, 0.4274, 0.7697], ["O", 0.7414, 0.5596, 0.794], ["O", 0.1028, 0.7418, 0.9805], ["O", 0.1327, 0.9775, 0.3839], ["O", 0.4994, 0.8299, 0.758], ["Si", 0.9393, 0.3026, 0.878], ["O", 0.2439, 0.5986, 0.5692], ["Ca", 0.8336, 0.4592, 0.1025], ["O", 0.8861, 0.245, 0.2226], ["O", 0.2206, 0.1431, 0.4836], ["Ca", 0.267, 0.795, 0.0752], ["Si", 0.6528, 0.4224, 0.264], ["O", 0.8514, 0.432, 0.6673], ["O", 0.8052, 0.8819, 0.9972], ["O", 0.9932, 0.5783, 0.2084], ["O", 0.1857, 0.0467, 0.9677], ["O", 0.425, 0.9987, 0.6541], ["O", 0.212, 0.2732, 0.2957], ["Si", 0.0362, 0.6597, 0.0934], ["Si", 0.2874, 0.058, 0.8803], ["O", 0.2802, 0.1618, 0.7879], ["O", 0.1547, 0.6782, 0.1698], ["O", 0.8111, 0.8125, 0.4053], ["Si", 0.4127, 0.819, 0.3658], ["Si", 0.7577, 0.8486, 0.2891], ["O", 0.9413, 0.7518, 0.1077], ["Si", 0.0522, 0.7421, 0.8562], ["O", 0.4126, 0.5083, 0.0262], ["O", 0.6631, 0.9424, 0.311], ["O", 0.0198, 0.5508, 0.0101], ["Si", 0.1185, 0.0515, 0.5025], ["Ca", 0.8951, 0.6196, 0.662], ["O", 0.4768, 0.9236, 0.4199], ["O", 0.7766, 0.6015, 0.0123], ["Ca", 0.3877, 0.1631, 0.585], ["Si", 0.3164, 0.4263, 0.9908], ["Si", 0.8069, 0.8443, 0.8685], ["Si", 0.346, 0.6847, 0.5729], ["O", 0.394, 0.2427, 0.4237], ["Si", 0.1877, 0.3667, 0.2055], ["O", 0.9967, 0.9568, 0.0455], ["O", 0.6695, 0.9278, 0.5302], ["Si", 0.5897, 0.6655, 0.2368], ["Si", 0.6131, 0.2537, 0.6884], ["Si", 0.9862, 0.245, 0.134], ["O", 0.0331, 0.5329, 0.5679], ["Si", 0.8979, 0.8758, 0.0914], ["O", 0.2178, 0.4948, 0.9282], ["O", 0.8249, 0.378, 0.883], ["O", 0.6062, 0.5475, 0.2978], ["O", 0.7018, 0.7402, 0.2335], ["O", 0.5475, 0.6535, 0.1122], ["O", 0.2703, 0.3606, 0.0988], ["O", 0.7838, 0.9461, 0.7905], ["O", 0.7637, 0.2331, 0.4182], ["O", 0.177, 0.9545, 0.1626], ["O", 0.063, 0.3523, 0.1572], ["O", 0.3135, 0.8648, 0.2833], ["O", 0.4855, 0.2306, 0.747], ["O", 0.7861, 0.4188, 0.3053], ["O", 0.159, 0.9601, 0.599], ["O", 0.7078, 0.7527, 0.8585], ["Si", 0.7026, 0.6262, 0.9111], ["O", 0.303, 0.0814, 0.2923], ["O", 0.0652, 0.6127, 0.8101], ["Si", 0.1184, 0.6215, 0.5246], ["Si", 0.3899, 0.8932, 0.7257], ["O", 0.1943, 0.4858, 0.2659], ["O", 0.3893, 0.7207, 0.9771], ["O", 0.6517, 0.3667, 0.7476], ["O", 0.8872, 0.9131, 0.585], ["O", 0.0911, 0.7457, 0.5787], ["O", 0.9464, 0.2168, 0.7802], ["O", 0.9212, 0.7703, 0.8426], ["O", 0.0684, 0.139, 0.1366], ["O", 0.5847, 0.1105, 0.43], ["O", 0.3098, 0.9364, 0.8297], ["O", 0.4565, 0.636, 0.6133], ["Si", 0.2879, 0.1922, 0.3704], ["Si", 0.0878, 0.5109, 0.9006], ["O", 0.5686, 0.6034, 0.9054], ["O", 0.4029, 0.1149, 0.9318], ["O", 0.2963, 0.7997, 0.6596], ["O", 0.8467, 0.9106, 0.2092], ["Si", 0.3933, 0.2216, 0.8453], ["O", 0.0401, 0.3944, 0.8579], ["Si", 0.7886, 0.8444, 0.5357], ["Si", 0.1569, 0.8376, 0.6493], ["Si", 0.4754, 0.626, 0.0031], ["Ca", 0.8793, 0.0719, 0.6767], ["O", 0.1159, 0.6432, 0.3915], ["O", 0.1152, 0.83, 0.7764], ["O", 0.9625, 0.3331, 0.4127], ["O", 0.494, 0.7378, 0.3008], ["Ca", 0.6174, 0.9763, 0.7156], ["O", 0.3441, 0.7529, 0.4582], ["O", 0.3682, 0.3369, 0.9031], ["Si", 0.6283, 0.2399, 0.4328], ["Si", 0.2282, 0.9715, 0.2886], ["O", 0.6602, 0.4057, 0.1351]]}, "structure_after_r2scan": {"lattice_angstrom": [[12.353, 0.001, 0.357], [0.001, 11.932, 0.099], [0.357, 0.099, 11.89]], "sites_fractional": [["Ca", 0.9999, 0.335, 0.584], ["O", 0.0256, 0.1213, 0.5483], ["Si", 0.1206, 0.5936, 0.2702], ["O", 0.5885, 0.2838, 0.565], ["Si", 0.8516, 0.3148, 0.347], ["Si", 0.5889, 0.9801, 0.4246], ["Ca", 0.5932, 0.6729, 0.7059], ["O", 0.9482, 0.2613, 0.0087], ["O", 0.6884, 0.1404, 0.697], ["O", 0.749, 0.7353, 0.6074], ["O", 0.5922, 0.3346, 0.3497], ["Si", 0.1016, 0.0258, 0.08], ["Si", 0.773, 0.4219, 0.7726], ["O", 0.7415, 0.555, 0.7936], ["O", 0.0906, 0.7407, 0.9799], ["O", 0.1395, 0.9801, 0.387], ["O", 0.498, 0.8237, 0.7623], ["Si", 0.9451, 0.3027, 0.8759], ["O", 0.248, 0.5965, 0.5744], ["Ca", 0.8284, 0.4493, 0.0914], ["O", 0.8846, 0.2552, 0.222], ["O", 0.232, 0.1411, 0.4861], ["Ca", 0.2563, 0.8006, 0.0488], ["Si", 0.6549, 0.4296, 0.2691], ["O", 0.8536, 0.4278, 0.6643], ["O", 0.8183, 0.8743, 0.994], ["O", 0.002, 0.5769, 0.2224], ["O", 0.1783, 0.0502, 0.9658], ["O", 0.4294, 0.9969, 0.658], ["O", 0.2083, 0.2746, 0.3043], ["Si", 0.0338, 0.6567, 0.1004], ["Si", 0.2853, 0.058, 0.8815], ["O", 0.2857, 0.1603, 0.7838], ["O", 0.1545, 0.6814, 0.1623], ["O", 0.7861, 0.8019, 0.3963], ["Si", 0.409, 0.8261, 0.3644], ["Si", 0.7441, 0.8529, 0.2812], ["O", 0.9362, 0.7453, 0.1213], ["Si", 0.0486, 0.7381, 0.854], ["O", 0.4075, 0.5056, 0.0221], ["O", 0.6558, 0.9512, 0.3092], ["O", 0.016, 0.5468, 0.0163], ["Si", 0.1287, 0.0538, 0.5058], ["Ca", 0.889, 0.6179, 0.6504], ["O", 0.4653, 0.9353, 0.416], ["O", 0.7713, 0.5993, 0.0118], ["Ca", 0.4013, 0.1616, 0.5759], ["Si", 0.3137, 0.425, 0.9881], ["Si", 0.8122, 0.8391, 0.8647], ["Si", 0.3479, 0.6836, 0.576], ["O", 0.3973, 0.2444, 0.4108], ["Si", 0.1887, 0.3636, 0.206], ["O", 0.0019, 0.9496, 0.0503], ["O", 0.6466, 0.9157, 0.5286], ["Si", 0.5858, 0.6703, 0.2346], ["Si", 0.6164, 0.2494, 0.6938], ["Si", 0.9891, 0.2474, 0.1357], ["O", 0.0393, 0.5363, 0.569], ["Si", 0.8995, 0.8706, 0.0931], ["O", 0.2145, 0.4945, 0.935], ["O", 0.8312, 0.3772, 0.8857], ["O", 0.61, 0.5558, 0.3028], ["O", 0.6906, 0.7521, 0.2143], ["O", 0.5368, 0.645, 0.1171], ["O", 0.2724, 0.3498, 0.0966], ["O", 0.7917, 0.9448, 0.7887], ["O", 0.7622, 0.2328, 0.4187], ["O", 0.1788, 0.9551, 0.1625], ["O", 0.0693, 0.3496, 0.1585], ["O", 0.3155, 0.8675, 0.2811], ["O", 0.4906, 0.2254, 0.7506], ["O", 0.7834, 0.4259, 0.3073], ["O", 0.1679, 0.963, 0.6032], ["O", 0.7099, 0.753, 0.8584], ["Si", 0.7013, 0.6244, 0.9113], ["O", 0.3041, 0.0862, 0.2813], ["O", 0.074, 0.6103, 0.8104], ["Si", 0.1289, 0.6237, 0.5271], ["Si", 0.3932, 0.8895, 0.7312], ["O", 0.1994, 0.4864, 0.2582], ["O", 0.3927, 0.7214, 0.9783], ["O", 0.6601, 0.3562, 0.7592], ["O", 0.8581, 0.9296, 0.5595], ["O", 0.1039, 0.7497, 0.581], ["O", 0.949, 0.2192, 0.7751], ["O", 0.9216, 0.7605, 0.8308], ["O", 0.0604, 0.1347, 0.1447], ["O", 0.5809, 0.1141, 0.4429], ["O", 0.3113, 0.9318, 0.8399], ["O", 0.456, 0.6355, 0.6126], ["Si", 0.2926, 0.1938, 0.3662], ["Si", 0.0894, 0.5091, 0.9045], ["O", 0.5703, 0.6028, 0.9072], ["O", 0.3912, 0.1168, 0.9376], ["O", 0.3002, 0.7983, 0.6671], ["O", 0.8392, 0.9167, 0.2059], ["Si", 0.3909, 0.2209, 0.8442], ["O", 0.0446, 0.3946, 0.8557], ["Si", 0.7699, 0.8444, 0.5263], ["Si", 0.1665, 0.8389, 0.6532], ["Si", 0.4727, 0.6237, 0.0058], ["Ca", 0.8772, 0.0745, 0.6688], ["O", 0.1338, 0.6461, 0.3915], ["O", 0.1161, 0.8332, 0.7809], ["O", 0.9533, 0.339, 0.4141], ["O", 0.4955, 0.7446, 0.3053], ["Ca", 0.6246, 0.9653, 0.7216], ["O", 0.3423, 0.7579, 0.4626], ["O", 0.363, 0.3414, 0.8912], ["Si", 0.6311, 0.2426, 0.4383], ["Si", 0.2323, 0.9742, 0.2848], ["O", 0.6611, 0.4079, 0.1393]]}, "run_times": ["r²SCAN and HSE06 on the channel's crystal in our DFT code (8 atoms): 8 s on 16 vCPUs (Intel Xeon).", "melt, quench and vibrations of the glass with PET-MAD, 6 runs (112 atoms): 963 to 2,879 s each on 4 vCPUs (AMD EPYC, Intel Xeon).", "r²SCAN relaxation of the glass in our DFT code, 6 runs (112 atoms): 143 to 340 s each on 16 vCPUs (AMD EPYC).", "levels of the glass in our DFT code, once with HSE06 and twice with dielectric-dependent PBE0, 6 runs (112 atoms): 212 to 683 s each on 16 vCPUs (AMD EPYC, Intel Xeon).", "melt and quench of the insulator on the channel with PET-MAD, 10 runs (292 atoms): 801 to 4,091 s each on 16 vCPUs (AMD EPYC, Intel Xeon).", "r²SCAN relaxation of the stack in our DFT code, 10 runs (388 atoms): 167 to 301 s each on 16 vCPUs (AMD EPYC)."]}